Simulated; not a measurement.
{"formula": "Pd8As2Te", "space_group": "C2/m", "property": "band gap", "method": {"name": "HSE06, without phonons or spin–orbit coupling, but for the values that name the coupling", "program": "dft", "known_error": "In our tests HSE06 closed several narrow gaps, of up to 0.3 eV, and an optical one of 0.75 eV. A zero can also be false where the real crystal has a lower symmetry."}, "notes": ["The calculation keeps the crystal's symmetry, so it could miss a gap that needs orbitals or charges to order, or atoms to pair."], "values": {"band_gap_eV": 0.0, "band_gap_with_spin_orbit_eV": 0.0}, "structure": {"cell": {"a": 14.978, "b": 4.021, "c": 6.37, "beta": 112.43}, "sites": [["Pd", "4i", 0.0924, 0, 0.4634], ["Pd", "4i", 0.176, 0, 0.9539], ["Pd", "4i", 0.3062, 0, 0.6945], ["Pd", "4i", 0.4634, 0, 0.2467], ["As", "4i", 0.3136, 0, 0.3173], ["Te", "2a", 0, 0, 0]], "relaxed_in": "r²SCAN", "starting_structure": "a calculated one from the Alexandria database"}, "ground_state": {"method": "r²SCAN", "program": "dft", "energy_above_hull_meV_per_atom": 24, "band_gap_eV": 0.0, "band_gap_with_spin_orbit_eV": 0.0, "magnetic_order": "none"}, "notes_on_the_results": {"notes": ["When HSE06 is made self-consistent with spin–orbit coupling, there is still no gap."]}, "run_times": {"this_property": ["HSE06 single point with band energies (11 atoms, 135 k-points, bands at 9 k-points): 35 s on 16 vCPUs (AMD EPYC).", "HSE06 single point (11 atoms, 135 k-points): 39 s on 16 vCPUs (AMD EPYC).", "r²SCAN+SOC single point with band energies (11 atoms, 160 k-points, with a search for the band edges over many further k-points): 44 s on 16 vCPUs (AMD EPYC).", "HSE06+SOC single point with band energies (11 atoms, 135 k-points, bands at 2 k-points): 5.4 min on 32 vCPUs (AMD EPYC).", "Together these used 3.4 vCPU-hours."]}}